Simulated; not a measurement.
{"formula": "BaZn2F6", "space_group": "C2/m", "property": "phonon spectrum", "method": {"name": "harmonic phonons by finite displacements in r²SCAN", "program": "Our DFT code for the forces and phonopy 4.13 for the interpolation, with our own scripts for the force constants and sums", "known_error": "In our tests of r²SCAN, 11 of 136 crystals with a measured structure had an imaginary mode, and in 7 crystals whose lowest mode was at 20i to 73i cm⁻¹, VASP's lay within 9 cm⁻¹ of it."}, "notes": ["The force constants are from frozen waves at 6 distinct wavevectors, on a superlattice that is at least 8 Å across.", "The LO–TO splitting is from Born charges and ε∞ found by perturbation theory in our DFT code with r²SCAN.", "The optical frequencies at Γ are without the shift of the longitudinal modes.", "The zone's boundary is listed only where a wave doubles the cell.", "The dispersion's lines are in the reciprocal axes of the conventional cell, and run from Γ up to the wave that doubles the primitive cell. A point with * is interpolated, which is least sure for the lowest branches, and can make a real mode imaginary. At ζ = 0 the longitudinal modes have their shift for that direction. On a superlattice under 10 Å across, a low mode with * can be off by half or more, as one was in our test of HfVGe.", "A negative frequency is an imaginary one.", "Wavevectors q are in the reciprocal axes of the conventional cell.", "The remaining notes are on the crystal's structure and ground state.", "The gap of a halide in r²SCAN is typically 25 to 35% too narrow, by our tests."], "caution": "Some of these results are doubtful; see the notes after them.", "structure": {"cell": {"a": 10.124, "b": 4.143, "c": 7.699, "beta": 117.62}, "sites": [["Ba", "2a", 0, 0, 0], ["Zn", "4i", 0.1722, 0, 0.5839], ["F", "4i", 0.0152, 0, 0.6737], ["F", "4i", 0.2901, 0, 0.4247], ["F", "4i", 0.3289, 0, 0.8571]], "relaxed_in": "r²SCAN", "starting_structure": "a calculated one from the Alexandria database"}, "values": {"has_imaginary_modes": true, "most_imaginary_frequency_cm-1": -22, "most_imaginary_at": "q = (1/2, 1/2, 1/2)", "highest_frequency_cm-1": 479, "optical_frequencies_at_gamma_cm-1": [73, 74, 87, 109, 109, 120, 144, 152, 159, 202, 227, 232, 232, 254, 255, 257, 295, 334, 346, 371, 377, 416, 420, 462], "highest_longitudinal_frequency_at_gamma_cm-1": 479, "frequencies_at_zone_boundary_cm-1": {"q = (1/2, 1/2, 1/2)": [-22, 75, 80, 89, 96, 115, 122, 126, 152, 158, 178, 180, 189, 192, 214, 237, 267, 271, 282, 296, 310, 367, 378, 385, 419, 451, 457], "q = (1/2, 1/2, 0)": [-16, 47, 73, 84, 98, 103, 122, 141, 153, 170, 173, 184, 187, 200, 204, 246, 251, 268, 284, 294, 322, 346, 378, 379, 431, 450, 459], "q = (1, 0, 0)": [25, 37, 56, 70, 79, 89, 101, 116, 146, 150, 151, 166, 183, 211, 233, 239, 246, 271, 296, 306, 317, 358, 376, 378, 443, 444, 464], "q = (1, 0, 1/2)": [29, 32, 62, 85, 89, 90, 100, 108, 131, 151, 155, 159, 187, 193, 232, 250, 251, 275, 293, 308, 353, 358, 379, 410, 412, 443, 446], "q = (0, 0, 1/2)": [48, 51, 60, 64, 84, 86, 101, 122, 125, 145, 147, 171, 194, 221, 235, 237, 245, 254, 263, 300, 346, 351, 376, 414, 416, 466, 474]}, "dispersion_cm-1": {"(ζ, 0, 0)": {"ζ = 0": [0, 0, 0, 73, 80, 87, 109, 112, 120, 144, 152, 186, 202, 232, 232, 237, 254, 255, 269, 295, 340, 346, 377, 416, 420, 462, 462], "ζ = 1/2*": [28, 38, 65, 68, 79, 90, 96, 113, 125, 147, 151, 170, 205, 208, 233, 238, 250, 257, 296, 298, 324, 355, 377, 399, 428, 457, 464], "ζ = 1": [25, 37, 56, 70, 79, 89, 101, 116, 146, 150, 151, 166, 183, 211, 233, 239, 246, 271, 296, 306, 317, 358, 376, 378, 443, 444, 464]}, "(0, ζ, 0)": {"ζ = 0": [0, 0, 0, 74, 74, 87, 109, 109, 120, 152, 159, 162, 202, 227, 232, 254, 255, 257, 290, 334, 346, 371, 377, 399, 416, 420, 462], "ζ = 1/2*": [-9, 50, 85, 87, 98, 102, 117, 120, 161, 169, 172, 180, 195, 196, 213, 240, 258, 270, 278, 292, 330, 345, 373, 378, 431, 450, 459], "ζ = 1": [25, 37, 56, 70, 79, 89, 101, 116, 146, 150, 151, 166, 183, 211, 233, 239, 246, 271, 296, 306, 317, 358, 376, 378, 443, 444, 464]}, "(0, 0, ζ)": {"ζ = 0": [0, 0, 0, 73, 87, 94, 109, 120, 121, 144, 152, 171, 202, 227, 232, 232, 254, 255, 257, 295, 344, 346, 377, 414, 420, 462, 479], "ζ = 1/4*": [27, 32, 55, 66, 86, 87, 104, 121, 125, 144, 149, 171, 198, 224, 234, 234, 250, 255, 260, 298, 345, 348, 376, 415, 417, 464, 477], "ζ = 1/2": [48, 51, 60, 64, 84, 86, 101, 122, 125, 145, 147, 171, 194, 221, 235, 237, 245, 254, 263, 300, 346, 351, 376, 414, 416, 466, 474]}}, "density_of_states": {"bin_width_cm-1": 25, "percent_of_modes": [1, 3, 6, 10, 8, 5, 8, 9, 4, 6, 7, 6, 3, 3, 4, 5, 3, 5, 5, 0], "percent_imaginary": 0.8}, "mean_frequency_cm-1": null, "zero_point_energy_meV_per_atom": null, "vibrational_entropy_J_per_K_mol_atoms": null, "isochoric_heat_capacity_J_per_K_mol_atoms": null}, "ground_state": {"method": "r²SCAN", "program": "our DFT code", "energy_above_hull_meV_per_atom": 52, "magnetic_order": "none"}, "notes_on_the_results": {"notes": ["There are imaginary modes at 2 of the 6 wavevectors that were calculated. The lowest calculated mode is 22i cm⁻¹ at q = (1/2, 1/2, 1/2). It has 69% of its kinetic energy on Ba and 28% on F. Ba moves furthest. So the crystal would probably distort at 0 K, unless zero-point motion prevents it. Heat can make such a structure stable, which harmonic phonons can't show.", "The sums over the modes don't count as values, since they need every mode to be real. With every imaginary mode, which is 0.8% of all, taken as a real one of the same size, the sums over the zone give a mean frequency of 224 cm⁻¹, a zero-point energy of 41.6 meV per atom, and at 298 K an entropy of 29.8 and a heat capacity of 22.2 J/(K·mol of atoms).", "The remaining notes are on the crystal's structure and ground state.", "Another structure of this formula, one from Alexandria in space group P-31m, lies 28 meV per atom below the crystal."]}, "run_times": {"this_property": ["Our DFT code, r²SCAN single point, 81 runs: from 10 s (9 atoms, 96 k-points) to 26 s (18 atoms, 48 k-points) on 4 vCPUs, summing to 26 min.", "Our DFT code, r²SCAN DFPT permittivity and Born charges with their ground state (9 atoms, 72 k-points, further k-points of its own for the field's response): 11 s on 16 vCPUs (AMD EPYC).", "phonopy, phonon spectrum and thermal properties from given force constants (9 atoms): 3 s on 4 vCPUs (AMD EPYC).", "phonopy, phonon density of states from given force constants (9 atoms): 2 s on 4 vCPUs (AMD EPYC).", "phonopy, phonon dispersion from given force constants (9 atoms): 1 s on 4 vCPUs (AMD EPYC).", "Together these used 1.8 vCPU-hours."]}}